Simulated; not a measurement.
{"formula": "Tm(SeO3)Cl", "space_group": "Pnma", "property": "surface energy and band edges", "of": {"face": "(0 1 0)", "termination": "O, with TmSeOCl at 1.22 Å beneath it as cut"}, "method": {"name": "r²SCAN on a slab, with HSE06 for the band edges that are marked so", "program": "our DFT code", "known_error": "In our tests on ten faces, ionisation energies were on average 0.4 eV off in HSE06 and 0.8 in r²SCAN, and up to 1.1 and 1.7 too low (MgO), and seven faces' affinities 0.3 and 0.4 eV off on average, and up to 0.9 and 1.2; the surface energy is untested."}, "notes": ["The band edges are the crystal's own, and leave out the face's states in the gap.", "The cut breaks 6.4 Tm–O (2.23 Å) bonds per nm², for the two new faces together.", "The band edges leave out the 4f levels of Tm, which may really lie in the gap and set the ionisation energy or the affinity.", "The slab is bare and stoichiometric. A learned potential (PET-OMat) chose its cut and starting positions, from which r²SCAN relaxed it, with its middle held. A reconstruction may have been missed.", "The remaining notes are on the crystal's structure and ground state.", "Tm is calculated as trivalent, with its 4f electrons held in the core, so their moment and levels are left out. Its PAW file is pslibrary's, regenerated with an added f projector that was set by agreement with VASP.", "Tm's empty 4f level may really lie below the conduction band, and narrow the gap.", "The gap in r²SCAN is usually too narrow, unless a real 4f level lies inside it."], "values": {"surface_energy_J_per_m2": 0.49, "ionisation_energy_eV": 7.84, "electron_affinity_eV": 2.86, "ionisation_energy_hse06_eV": 8.46, "electron_affinity_hse06_eV": 2.45, "gap_at_face_eV": 4.75, "filled_surface_states_above_valence_top_eV": 0.23, "tensile_surface_stress_averaged_over_directions_N_per_m": 0.6, "outer_atoms_move_out_from_slab_middle_A": {"O": 0.03}}, "structure": {"cell": {"a": 7.228, "b": 6.831, "c": 8.676}, "sites": [["Tm", "4c", 0.1002, 0.25, 0.0386], ["Se", "4c", 0.2103, 0.25, 0.6335], ["Cl", "4c", 0.4317, 0.25, 0.1861], ["O", "4c", 0.2496, 0.25, 0.8234], ["O", "8d", 0.1391, 0.5715, 0.0694]], "relaxed_in": "r²SCAN", "starting_structure": "a calculated one from the Materials Project", "slab": {"atoms": 72, "thickness_A": 20.5, "surface_cell": {"a": 7.23, "b": 8.68, "gamma": 90.0}}}, "ground_state": {"method": "r²SCAN", "program": "our DFT code", "energy_above_hull_meV_per_atom": 0, "magnetic_order_without_4f_moments": "none"}, "run_times": {"this_property": ["The learned potential PET-OMat, first guess at the structure, which DFT may not use (24 atoms): 11 s on 4 vCPUs (AMD EPYC).", "The learned potential PET-OMat, screening and relaxations of candidate slabs, 3 runs (at most 128 atoms): from 2.8 min (1 face) to 12 min (12 faces) on 16 vCPUs (AMD EPYC), summing to 18 min.", "Our DFT code, r²SCAN relaxation in a fixed cell, 6 runs (cell with vacuum): from 20 s (48 atoms, 6 k-points, 6 steps) to 64 s (72 atoms, 6 k-points, 7 steps) on 16 vCPUs, summing to 4.3 min.", "Our DFT code, r²SCAN single point, 7 runs (cell with vacuum): from 14 s (48 atoms, 4 k-points) to 31 s (72 atoms, 6 k-points) on 16 vCPUs, summing to 2.4 min.", "Our DFT code, r²SCAN single point, 5 runs: from 11 s (24 atoms, 3×3×3 k-mesh) to 31 s (48 atoms, 4 k-points, cell with vacuum) on 4 vCPUs (AMD EPYC), summing to 98 s.", "Our DFT code, r²SCAN single point with band energies, 3 runs (72 atoms, cell with vacuum): from 50 s to 64 s (both of those: 9 k-points, bands at 16 k-points) on 16 vCPUs, summing to 2.8 min.", "Our DFT code, r²SCAN single point with band energies (24 atoms, 3×3×3 k-mesh, bands at 1 k-point): 13 s on 4 vCPUs (AMD EPYC).", "Our DFT code, HSE06 single point with band energies (24 atoms, 3×3×3 k-mesh, bands at 3 k-points): 3.1 min on 16 vCPUs (AMD EPYC).", "Our DFT code, HSE06 single point, 3 runs (48 atoms, 4 k-points, cell with vacuum): 11 min to 1.9 h each on 16 vCPUs (Intel Xeon), summing to 2.5 h.", "Together these used 49 vCPU-hours.", "These runs were for 3 cuts of its faces together."]}}